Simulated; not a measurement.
{"formula": "CuInZrTeSe2", "space_group": "Cmcm", "property": "orbital make-up of the electronic states", "method": {"name": "r²SCAN+rVV10, with Löwdin's projections of the states", "program": "our DFT code", "known_error": "In our tests on 61 crystals, our DFT code and VASP agreed within 0.05 eV on a centre and 1 point on a share nine times in ten, but another choice of orbitals often changes a share by 10 to 60% of itself, and typically moves a centre by 0.1 eV, or by 0.3 for an early metal's d and 0.7 for a metal's p."}, "notes": ["Our DFT code projects the states on free atoms' orbitals, made orthogonal by Löwdin's method, and our own script averages over energy, so counts and shares are approximate.", "A shell's centre is the mean energy of the middle 80% of its filled states, over all its element's atoms, and its marks are the means around their 10% and 90% points. Its count includes its share of the bonds, so a formally empty shell has one too.", "Densities of states are of both spins, and are converged to about 5%, except beside narrow peaks and in dips. Those at the Fermi level are averaged over about 0.1 eV, so beside a steep edge they take in its tail.", "The rest of the states lies in shells that aren't named, such as most elements' outer s, or in no orbital, as between the atoms. Most metals' empty p shells aren't projected on, so their neighbours' counts and shares take in part of that weight.", "These states are calculated without spin–orbit coupling, which would split In 5p, Se 4p and Te 5p.", "The remaining notes are on the crystal's structure and ground state.", "r²SCAN+rVV10 puts Cu's and Ag's filled d levels too high, so such a compound's gap is typically 0.6 to 1.1 eV too narrow, and can close."], "values": {"filled_shells": {"Cu 3d": {"electrons_per_atom": 9.7, "centre_eV": -3.17, "lower_mark_eV": -4.4, "upper_mark_eV": -1.8}, "In 5s": {"electrons_per_atom": 1.8, "centre_eV": -3.93, "lower_mark_eV": -6.5, "upper_mark_eV": -1.1}, "In 5p": {"electrons_per_atom": 1.1, "centre_eV": null, "lower_mark_eV": null, "upper_mark_eV": -2.1}, "Zr 4d": {"electrons_per_atom": 2.8, "centre_eV": null, "lower_mark_eV": null, "upper_mark_eV": -1.3}, "Te 5s": {"electrons_per_atom": 1.7, "centre_eV": -11.96, "lower_mark_eV": -12.3, "upper_mark_eV": -8.3}, "Te 5p": {"electrons_per_atom": 4.5, "centre_eV": -3.47, "lower_mark_eV": -5.7, "upper_mark_eV": -1.0}, "Se 4p": {"electrons_per_atom": 4.6, "centre_eV": -3.74, "lower_mark_eV": -5.7, "upper_mark_eV": -1.7}}, "states_at_the_fermi_level_per_eV_per_atom": 0.026, "mean_states_per_eV_per_atom_in_ranges_from_the_fermi_level": {"−1.5 to 0 eV": 0.32, "−0.3 to 0 eV": 0.037, "0 to 0.3 eV": 0.15, "0 to 1.5 eV": 0.55}, "shares_at_the_fermi_level_percent": {"Zr 4d": 57, "Te 5p": 16, "In 5p": 9, "Se 4p": 7, "Cu 3d": 5, "In 5s": 1, "the rest": 6}, "states_at_the_fermi_level_per_eV_per_atom_of_its_element": {"Cu 3d": 0.008, "In 5s": 0.001, "In 5p": 0.014, "Zr 4d": 0.09, "Te 5s": 0.0, "Te 5p": 0.025, "Se 4p": 0.006}}, "structure": {"cell": {"a": 3.884, "b": 14.663, "c": 10.498}, "sites": [["Cu", "4c", 0, 0.4676, 0.25], ["In", "4c", 0, 0.7722, 0.25], ["Zr", "4a", 0, 0, 0], ["Te", "4c", 0, 0.0849, 0.25], ["Se", "8f", 0, 0.3765, 0.0589]], "relaxed_in": "r²SCAN+rVV10", "starting_structure": "a calculated one from the Open Quantum Materials Database"}, "ground_state": {"method": "r²SCAN+rVV10", "program": "our DFT code", "energy_above_hull_meV_per_atom": 109, "magnetic_order": "none"}, "notes_on_the_results": {"notes": ["Part of In 5p lies far down, among the s bands, which pull its lower mark down to −13.7 eV, and can pull its centre too, which comes out at −5.72 eV, so neither is given as a value.", "Part of Zr 4d lies far down, among the s bands, which pull its lower mark down to −9.0 eV, and can pull its centre too, which comes out at −3.64 eV, so neither is given as a value.", "Energies are from the Fermi level, and states are counted down to −12 eV, or −17 for In 5s, In 5p, Zr 4d, Te 5s, Te 5p and Se 4p. A shell may have gaps between its marks, so its centre is a mean and needn't be a level. Weight in a distant band can pull a mark far out, and the centre too.", "Within 1.5 eV of the Fermi level the density of states, per eV and atom and averaged over about 0.1 eV, is highest (0.90) at +1.05 eV. Within 1.5 eV of the Fermi level it is lowest (0.016) at −0.05 eV.", "The remaining notes are on the crystal's structure and ground state.", "Spin–orbit coupling takes the ground state's density of states at the Fermi level from 0.03 to 0.05 per eV per atom."]}, "run_times": {"this_property": ["Our DFT code, r²SCAN+rVV10 single point with density of states (12 atoms, 400 k-points, 2,268-point k-mesh for the density of states): 84 s on 16 vCPUs (AMD EPYC)."]}}